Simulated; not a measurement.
{"formula": "CaHfTi2O7", "space_group": "P-1", "property": "point defect", "of": {"defect": "Ca vacancy", "site": ["Ca", "2i", 0.0002, 0.2451, 0.0095]}, "method": {"name": "HSE06 supercell at one k-point, with the atoms held where r²SCAN left them after a search in PBEsol, and corrected for its size", "program": "VASP 6.6.1, with our DFT code for the band gap and the permittivities, and pydefect 0.10.1 for the correction"}, "notes": ["At a charge of 0 or above, the vacancy's holes can bond the anions around it in many ways. So further starting structures brought those anions together, or moved one towards the empty site. The most promising new structures, if any, were also relaxed in r²SCAN, and count where it finds them clearly lower. A still lower one isn't ruled out.", "Each charge's spin was chosen at a k-point that splits degenerate levels, and in PBEsol unless another came close there, so a higher one may be the true one. Only the nearest neighbours are listed, so longer bonds may be left out.", "The remaining notes are on the crystal's structure and ground state.", "In a wide-gap oxide of Ti, V, Nb, Ta, Mo or W, the gap in r²SCAN is typically 0 to 15% below the measured edge of absorption, by our tests."], "caution": "Some of these results are doubtful; see the notes after them.", "values": {"host_band_gap_eV": 4.63, "stable_charges": null, "transition_levels": [{"charges": "+4/+2", "above_valence_band_eV": 0.46, "below_conduction_band_eV": 4.17}, {"charges": "+2/+1", "above_valence_band_eV": 1.2, "below_conduction_band_eV": 3.43}, {"charges": "+1/-2", "above_valence_band_eV": null, "below_conduction_band_eV": null}]}, "structure": {"cell": {"a": 7.188, "b": 7.216, "c": 11.335, "alpha": 81.03, "beta": 80.87, "gamma": 60.64}, "sites": [["Ca", "2i", 0.0002, 0.2451, 0.0095], ["Ca", "2i", 0.2527, 0.4995, 0.4998], ["Hf", "2i", 0.2544, 0.9989, 0.4756], ["Hf", "2i", 0.4993, 0.7551, 0.9739], ["Ti", "2i", 0.0838, 0.4774, 0.2531], ["Ti", "2i", 0.1272, 0.8768, 0.2454], ["Ti", "2i", 0.3589, 0.6341, 0.7475], ["Ti", "2i", 0.374, 0.1287, 0.7515], ["O", "2i", 0.0381, 0.882, 0.4178], ["O", "2i", 0.0666, 0.2226, 0.7858], ["O", "2i", 0.0775, 0.838, 0.7825], ["O", "2i", 0.1111, 0.3256, 0.4015], ["O", "2i", 0.1655, 0.3927, 0.1032], ["O", "2i", 0.2111, 0.8764, 0.0706], ["O", "2i", 0.2444, 0.4458, 0.7219], ["O", "2i", 0.2991, 0.5553, 0.2784], ["O", "2i", 0.3397, 0.9248, 0.2933], ["O", "2i", 0.3774, 0.1166, 0.5823], ["O", "2i", 0.3798, 0.705, 0.5734], ["O", "2i", 0.3808, 0.1247, 0.9207], ["O", "2i", 0.3841, 0.5344, 0.9163], ["O", "2i", 0.4438, 0.8353, 0.792]], "relaxed_in": "r²SCAN", "starting_structure": "a guess, made by putting other elements into another crystal's structure, and relaxing or resizing it with learned potentials"}, "ground_state": {"method": "r²SCAN", "program": "our DFT code", "energy_above_hull_meV_per_atom": 0, "magnetic_order": "none"}, "notes_on_the_results": {"notes": ["Charges from +4 to −2 were calculated, in a supercell of 132 atoms whose images lie 12.4 Å apart. There, at one mean-value k-point, away from Γ, VASP relaxed 64 defect structures with PBEsol, and then, with r²SCAN, the best at each charge that the defect held. A relaxation stops, often at its first step in the second functional, once it is predicted to gain under 4 meV more in the first or 8 meV in the second, and that gain is counted. One that runs out of steps may have up to 50 meV left. The size correction (after Kumagai and Oba) uses a static permittivity of 37 to 56 by axis. Of two sites it is on the one that is lowest at a charge of −2, by 0.00 eV in PBEsol. Its other charges were started only there, and on another site its levels may differ.", "VASP then ran HSE06 on eight of the defect's structures and on the perfect cell, with the atoms held. Those are the states that were stable in r²SCAN or might become so, and the hybrid hasn't tested any other charge. The valence-band top is the perfect cell's highest level, moved by r²SCAN's step from its k-point to the true top, and the gap of 4.6 eV is HSE06's by our DFT code. These values leave out spin–orbit coupling, which hardly changes the ground state's gap.", "The study in r²SCAN has these doubts. The closed shell at a charge of 0 came out unstable beside a stable open one, from whose structure it wasn't started. So a lower form or spin of it may have been missed, and its energy and levels aren't settled. With the Fermi level at the valence-band top, Hf on Ca's site and a distant vacancy of Hf together cost 3.5 eV less, so there this vacancy may turn into such a pair. The hybrid ran only on its structures, so a level beside a charge of 0 isn't settled here either.", "As the Fermi level rises through the gap, the defect's charge seems to go from +4 to +2, then +1, then −2. (+4/+2) lies 0.46 eV above the valence-band top and 4.17 eV below the conduction-band bottom. It takes more than one electron at once (negative U), and there the charge +3 lies 0.91 eV higher. (+2/+1) lies 1.20 eV above the valence-band top and 3.43 eV below the conduction-band bottom. (+1/−2) isn't settled, and came out 1.38 eV above the valence-band top and 3.25 eV below the conduction-band bottom. It takes more than one electron at once (negative U), and there the charge 0 lies 0.06 eV higher and −1 lies 0.39 eV higher.", "Counting from the valence-band top, the study from r²SCAN's energies, in the same gap, has (+4/+2) at 0.28 eV; (+2/+1) at 1.05 eV; (+1/−2) at 1.27 eV. Not all of that study's levels are settled.", "At a charge of −2, its 8 nearest O (at first 2.38 to 2.52 Å away) move about 0.15 Å outwards. At a charge of +1, with one unpaired electron and 65% of the atoms' spin on one O, one O atom nearby moves 1.6 Å, and then has 1 O at 1.36 Å. At a charge of +2, with two unpaired electrons and 93% of the atoms' spin on two O, one O atom nearby moves 1.3 Å towards the site, and then has 1 O at 1.23 Å, while one other O atom moves 1.0 Å towards the site. At a charge of +4, one O atom nearby moves 2.2 Å, into the empty site, and then has 2 O at 1.41 to 1.46 Å, while one other O atom moves 1.5 Å towards the site, and 4 atoms have between them formed 3 O–O bonds of 1.41 to 1.46 Å.", "At a charge of +2, HSE06 leaves a force of 1.5 eV/Å, net of any in the perfect cell, on an atom, so that state might gain up to some tenths of an eV by relaxing.", "In the study in r²SCAN, the last hole at a charge of +4 is bound hardly more deeply, if at all, than one that traps itself in the perfect crystal, which gains 0.81 eV with its self-interaction avoided. So it may belong or pass to the host, and that charge may not be stable. In such a compound of Ti, HSE06's gap may be too wide as well as too narrow, and the levels' depths err with it."], "on_the_method": {"known_error": "This sort of defect wasn't checked systematically, but donors' levels deeper than 0.1 eV were 0.3 eV from measured ones on average, and anion vacancies' 0.5 eV."}}, "run_times": {"this_property": ["Our DFT code, r²SCAN single point (44 atoms, 24 k-points): 7 s on 16 vCPUs (AMD EPYC).", "Our DFT code, HSE06 single point with band energies (44 atoms, 12 k-points, bands at 5 k-points): 4.2 min on 16 vCPUs (AMD EPYC).", "Our DFT code, r²SCAN single point with band energies (44 atoms, 48 k-points, bands at 4 k-points): 13 s on 16 vCPUs (AMD EPYC).", "Our DFT code, r²SCAN DFPT Γ-point phonons, permittivity and Born charges with their ground state (44 atoms, 24 k-points, further k-points of its own for the field's response): 12 min on 16 vCPUs (Intel Xeon).", "pydefect, finite-size charge corrections, 67 runs: 2 to 7 s each on 4 vCPUs, summing to 2.8 min.", "Its runs, timed or not, include those on the perfect crystal, and the semilocal search for the defect's structures."]}}